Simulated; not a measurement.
{"formula": "C22H26O6S", "space_group": "Amm2", "property": "spin–orbit splittings at the band edges", "method": {"name": "r²SCAN with spin–orbit coupling", "program": "dft", "known_error": "In our tests on 11 semiconductors with no atom heavier than tellurium, r²SCAN's split-off energies were typically 5% under the measured ones (in Carrier and Wei, arXiv:cond-mat/0403409), while its gaps are usually too narrow, and its spin splittings have had only one test against measurement (Sakano et al., arXiv:1205.3005)."}, "notes": ["The bands, and so the gap, were made self-consistent with spin–orbit coupling, with no atom moved.", "Coordinates of k are in the reciprocal axes of the conventional cell.", "The remaining notes are on the crystal's structure and ground state.", "In a crystal of molecules, the gap in r²SCAN+rVV10 was typically 35 to 45% narrower than by G₀W₀ in our tests."], "caution": "The crystal's structure or ground state is in some doubt; see the notes after the results.", "values": {"r²SCAN_gap_without_the_coupling_eV": 3.14, "r²SCAN_gap_with_the_coupling_eV": 3.14, "valence_top_at": "zone-boundary point k = (0.5, 0.5, 0.5)", "conduction_bottom_at": "zone-boundary point k = (0, 1, 0)", "valence_spin_splitting_meV": 0, "valence_spin_splitting_coefficient_α_eV_Å": "under 0.05", "conduction_spin_splitting_meV": 0, "conduction_spin_splitting_coefficient_α_eV_Å": "under 0.05"}, "structure": {"cell": {"a": 20.183, "b": 10.602, "c": 4.952}, "sites": [["C", "4c", 0.069, 0, -0.0256], ["C", "4c", 0.1764, 0, 0.3227], ["C", "4c", 0.2316, 0, 0.5], ["C", "4c", 0.2805, 0, 0.6408], ["C", "4c", 0.3413, 0, 0.8011], ["C", "8f", 0.0951, 0.1146, 0.0605], ["C", "8f", 0.1491, 0.1143, 0.2328], ["C", "8f", 0.3451, 0.1183, 0.9771], ["H", "4c", 0.4358, 0, 0.708], ["H", "8f", 0.0727, 0.2025, -0.0041], ["H", "8f", 0.1707, 0.2024, 0.3004], ["H", "8f", 0.3034, 0.1214, 0.1171], ["H", "8f", 0.3444, 0.2029, 0.8519], ["H", "8f", 0.3906, 0.1151, 0.0966], ["H", "8f", 0.4629, 0.1932, 0.6237], ["O", "4c", 0.3946, 0, 0.6071], ["O", "4d", 0, 0.1182, 0.6094], ["O", "4e", 0.5, 0.1738, 0.7394], ["S", "2a", 0, 0, 0.7547]], "relaxed_in": "r²SCAN+rVV10", "starting_structure": "a measured one from the Crystallography Open Database"}, "ground_state": {"method": "r²SCAN+rVV10", "program": "dft", "energy_above_hull_meV_per_atom": 238, "magnetic_order": "none"}, "notes_on_the_results": {"notes": ["Without the coupling, neither edge is a threefold level that lies clear of the other bands, so no split-off energy is given.", "Spins at the valence edge: the band's two branches lie within 1 meV of each other. Near the zone-boundary point k = (0.5, 0.5, 0.5) they have no splitting that is linear in k, or one with a coefficient under 0.05 eV Å.", "Spins at the conduction edge: the band's two branches lie within 1 meV of each other. Near the zone-boundary point k = (0, 1, 0) they have no splitting that is linear in k, or one with a coefficient under 0.05 eV Å.", "The remaining notes are on the crystal's structure and ground state.", "The crystal's relaxation moved far from the starting structure."]}, "run_times": {"this_property": ["r²SCAN single point (55 atoms, 24 k-points): 26 s on 4 vCPUs (AMD EPYC).", "r²SCAN single point (55 atoms, 96 k-points): 20 s on 16 vCPUs (AMD EPYC).", "r²SCAN single point with band energies, 2 runs (55 atoms, 24 k-points): 21 s (bands at 36 k-points) and 23 s (bands at 38 k-points) on 16 vCPUs (AMD EPYC).", "r²SCAN+SOC single point with band energies (55 atoms, 24 k-points, with a search for the band edges over many further k-points): 99 s on 16 vCPUs (AMD EPYC).", "Together these used 45 vCPU-minutes."]}}